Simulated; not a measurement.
{"formula": "Al", "space_group": "Fm-3m", "property": "the elastic constants, and the bulk, shear and Young's moduli", "method": {"name": "small strains, starting from the crystal as relaxed in PBE", "program": "our DFT code", "run_in": "PBE", "as_run": ["Our DFT code strained the relaxed crystal, in PBE."], "in_general": "The cell is strained slightly along each independent direction, its atoms are relaxed, and the elastic constants are read from the stresses, in the ground state's own method and magnetic order. The moduli are Hill's means for a dense polycrystal at 0 K. They say how a perfect crystal gives at first, and nothing of when it yields or breaks. Our DFT code, VASP or ABINIT gives the forces and stresses, and our own scripts fit the constants to them. Outside our DFT code they also relax the atoms, and they correct VASP's stress for its cutoff."}, "notes": ["Our DFT code strained the relaxed crystal, in PBE."], "structure": {"cell": {"a": 4.04}, "sites": [["Al", "4a", 0, 0, 0]], "relaxed_in": "PBE", "starting_structure": "a measured one from the Crystallography Open Database"}, "values": {"bulk_modulus_in_GPa": 79, "shear_modulus_in_GPa": 30, "Young's_modulus_in_GPa": 80}, "notes_on_the_results": {"notes": ["Elastic constants in GPa (atoms relaxed under strains of about 2%): C₁₁ = 113, C₁₂ = 61.3, C₄₄ = 33.0.", "A polycrystal, by Hill's mean: bulk modulus 78.5 GPa, shear modulus 29.9 GPa, Young's modulus 79.7 GPa, Poisson's ratio 0.33."]}, "run_times": {"this_calculation": ["Our DFT code, PBE relaxation in a fixed cell for the elastic constants, 2 runs (1 atom, 29×29×29 k-mesh, 1 step): 13 to 14 s each on 4 vCPUs (AMD EPYC)."]}}